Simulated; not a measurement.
{"formula": "Ba2Ni2US5", "space_group": "C2/m", "property": "magnetic ground state among collinear orders", "method": {"name": "r²SCAN", "program": "dft", "known_error": "On compounds of Ce, Yb and the actinides in our tests, it told rightly whether a magnet has a net moment or is an antiferromagnet in 29 of 41, and gave moments to 30 of 43 that have no magnetic order. Its competing phases and elements may have used any of our builds. Put on one zero, their energies agreed within 0.13 meV per atom in nine of ten, but about one magnetic run in fifty ended in another state."}, "notes": ["The moments are spins alone, and a site's is that within a sphere whose radius is about 0.4 of its atom's shortest bond.", "A label such as S2 counts that element's sites, in the structure's order.", "The values with spin–orbit coupling rest on a further run, with no atom moved and the spins started along c. All the others leave it out. A small change in an actinide's spin doesn't show that the coupling matters little.", "A partly filled 5f shell has several states in r²SCAN, and a calculation can end in one that is up to 0.1 eV per atom above the lowest, with another gap and another ranking of the magnetic orders. In our tests, r²SCAN's volumes for metals with moments on uranium ran from 4% too small to 7% too large.", "The moments on uranium are the spins alone, without the orbital moment, which opposes the spin and is usually as large or larger. The real moments on uranium, and their order, may be quite different, and in many such metals they vanish.", "Plain r²SCAN's moments in the antiferromagnetic metals that we tested were about right where the measured ones are large, but 1 to 2 μB too high where those are about 2 μB or less. Plain r²SCAN also gives moments, small or large, to many metals that have no magnetic order.", "DFT can miss strong correlation in the 5f bands of uranium, so the real states at the Fermi level may be quite different.", "Without a U, r²SCAN can turn an insulating sulfide or selenide with moments into a metal, as r²SCAN did GaV₄S₈ in our tests, though most such metals had no gap in HSE06 either."], "caution": "Some of these results are doubtful; see the notes after them.", "values": {"magnetic_order": "antiferromagnetic", "kind_of_order_is_decided_in_this_method": true, "net_moment_μB_per_formula_unit": 0.0, "site_moments_μB": {"Ni": [0.77, -0.77], "U": [1.82, -1.82], "S2": [0.07, -0.07], "S3": [0.06, -0.06]}, "with_spin_orbit": {"sizes_of_spin_moments_μB": {"Ni": 0.75, "U": 1.68}}, "without_it_on_the_same_k_points": {"sizes_of_spin_moments_μB": {"Ni": 0.78, "U": 1.82}}, "list_of_orders": [{"order": "the ground state's order (spins opposed in all of the Ni–U pairs at 3.21 Å, all of the Ni–Ni pairs at 4.46 Å, none at 5.52 Å and half of the Ni–U pairs at 6.75 Å)", "energy_meV_per_magnetic_atom": -0.1}, {"order": "Ni opposed to U (spins opposed in all of the Ni–U pairs at 3.21 Å, none of the Ni–Ni pairs at 4.46 Å, none at 5.52 Å and all of the Ni–U pairs at 6.75 Å)", "energy_meV_per_magnetic_atom": 0}, {"order": "spins opposed in all of the Ni–U pairs at 3.21 Å, all of the Ni–Ni pairs at 4.46 Å, all at 5.52 Å and half of the Ni–U pairs at 6.75 Å", "energy_meV_per_magnetic_atom": 1.1}]}, "structure": {"cell": {"a": 13.478, "b": 4.055, "c": 9.114, "beta": 114.36}, "sites": [["Ba", "4i", 0.1776, 0, 0.6941], ["Ni", "4i", 0.4497, 0, 0.712], ["U", "2a", 0, 0, 0], ["S", "2d", 0, 0.5, 0.5], ["S", "4i", 0.1375, 0, 0.3101], ["S", "4i", 0.3888, 0, 0.0674]], "relaxed_in": "r²SCAN", "starting_structure": "a guess, made by putting other elements into another crystal's structure, and relaxing or resizing it with learned potentials"}, "ground_state": {"method": "r²SCAN", "program": "dft", "energy_above_hull_meV_per_atom": 11}, "notes_on_the_results": {"notes": ["By their coarse meshes of k-points, the list's energies can be several meV off.", "Spins are opposed in all of the Ni–U pairs at 3.16 Å and in none of the Ni–Ni pairs at 4.05 Å. The pairs that S bridges at over 140° are Ni–S–Ni at 4.59 Å (180°), all opposed.", "This is the lowest state found from 14 collinear starts. The list's distances and energies, per Ni or U atom, are from rougher runs with fewer k-points, on the structure relaxed from parallel spins. With the two compared states relaxed and with the full k-points, this state lies 15.8 meV per Ni or U atom below the state that parallel spins led to. Some spins of a parallel start turned over by themselves, so there is no relaxed parallel state to compare with. The list leaves out further states, from +2.7 up.", "This order ends lower than in the list, after a relaxation that shifts atoms by up to 0.08 Å."]}}